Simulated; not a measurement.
{"formula": "CoTiO3", "space_group": "R-3", "property": "the optical frequencies, with the atoms that move in each", "method": {"name": "lattice dynamics at Γ, starting from the crystal as relaxed in optB88-vdW", "program": "VASP 6.6.1", "run_in": "optB88-vdW", "as_run": ["VASP calculated the vibrations at Γ from displacements in optB88-vdW, for the relaxed crystal, in its magnetic order."], "in_general": "The harmonic frequencies at the zone centre of the primitive cell are calculated in the ground state's own method and magnetic order, for a metal or an insulator. They leave out the longitudinal shift, anharmonicity and the rest of the zone, so they can't show that a crystal is stable. Against 15 or more crystals' measurements, r²SCAN's and HSE06's highest frequency was typically 2 or 3% off, more if soft. Our DFT code gives the force constants, or VASP the forces on displaced atoms, from which our own scripts take them. The scripts impose the crystal's symmetry and the acoustic sum rule, and find the modes."}, "notes": ["VASP calculated the vibrations at Γ from displacements in optB88-vdW, for the relaxed crystal, in its magnetic order."], "values": {"lowest_optical_vibration_at_Γ_in_cm⁻¹": 163, "highest_vibration_at_Γ_without_the_longitudinal_shift_in_cm⁻¹": 645}, "structure": {"cell": {"a": 5.053, "c": 13.916}, "sites": [["Co", "6c", 0, 0, 0.1471], ["Ti", "6c", 0, 0, 0.355], ["O", "18f", 0.0185, 0.3661, 0.9201]], "relaxed_in": "optB88-vdW", "starting_structure": "a measured one from the Crystallography Open Database"}, "notes_on_the_results": {"notes": ["Optical vibrations at Γ in cm⁻¹, each with the element that has the largest share of its kinetic energy: 163 (90% Co), 173 (×2, 88% Co), 223 (×2, 44% Ti), 225 (88% Ti), 244 (50% Co), 263 (×2, 95% O), 287 (×2, 75% O), 316 (×2, 54% Ti), 352 (56% O), 373 (99% O), 398 (×2, 93% O), 437 (×2, 70% O), 456 (98% O), 457 (70% O), 486 (×2, 87% O), 581 (×2, 87% O), 635 (95% O), 645 (99% O). In a polar crystal these are the transverse frequencies.", "Each element's frequency in cm⁻¹, if one of its atoms moved in every primitive cell, all in step, with the other atoms held, as a root mean square over sites and directions: Co 199, Ti 317 and O 428. The root mean square of all the frequencies at Γ, with the three acoustic ones as zero, is 372 cm⁻¹."]}, "run_times": {"this_calculation": ["VASP, optB88-vdW forces in one displaced cell for Γ phonons, 10 runs (20 atoms, 242 k-points, spin-polarised): 32 to 58 min each on 16 vCPUs, summing to 7.0 h."]}}